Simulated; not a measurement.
{"formula": "Sr2Au4Zn2Ga", "space_group": "I4/mmm", "property": "orbital make-up of the electronic states", "method": {"name": "r²SCAN, with Löwdin's projections of the states", "program": "our DFT code", "known_error": "In our tests on 61 crystals, our DFT code and VASP agreed within 0.05 eV on a centre and 1 point on a share nine times in ten, but another choice of orbitals often changes a share by 10 to 60% of itself, and typically moves a centre by 0.1 eV, or by 0.3 for an early metal's d and 0.7 for a metal's p."}, "notes": ["Our DFT code projects the states on free atoms' orbitals, made orthogonal by Löwdin's method, and our own script averages over energy, so counts and shares are approximate.", "A shell's centre is the mean energy of the middle 80% of its filled states, over all its element's atoms, and its marks are the means around their 10% and 90% points. Its count includes its share of the bonds, so a formally empty shell has one too.", "In our tests against measurement (in arXiv:1505.05245 and arXiv:2007.11150), r²SCAN put the d states of Zn and Cd 1.6 to 3.2 eV too high.", "Energies are from the Fermi level, and states are counted down to −12 eV, or −17 for Zn 3d, Ga 4s and Ga 4p. A shell may have gaps between its marks, so its centre is a mean and needn't be a level. Weight in a distant band can pull a mark far out, and the centre too.", "Densities of states are of both spins, and are converged to about 5%, except beside narrow peaks and in dips. Those at the Fermi level are averaged over about 0.1 eV, so beside a steep edge they take in its tail.", "The empty d shell of Sr is projected on for the shares, and not for the counts.", "The d shell of Sr is wide enough to take in part of the neighbours' states, so its weight at the Fermi level can be too high.", "These states are calculated without spin–orbit coupling, which would split Au 5d."], "caution": "Some of these results are doubtful; see the notes after them.", "structure": {"cell": {"a": 6.873, "c": 8.409}, "sites": [["Sr", "4d", 0, 0.5, 0.25], ["Au", "8h", 0.2672, 0.2672, 0], ["Zn", "4e", 0, 0, 0.3297], ["Ga", "2a", 0, 0, 0]], "relaxed_in": "r²SCAN", "starting_structure": "a calculated one from the Alexandria database"}, "values": {"filled_shells": {"Au 5d": {"electrons_per_atom": 9.8, "centre_eV": -4.78, "lower_mark_eV": -5.7, "upper_mark_eV": -3.9}, "Zn 3d": {"electrons_per_atom": 10.0, "centre_eV": -7.54, "lower_mark_eV": -7.8, "upper_mark_eV": -6.9}, "Ga 4s": {"electrons_per_atom": 1.5, "centre_eV": -6.58, "lower_mark_eV": -8.7, "upper_mark_eV": -1.4}, "Ga 4p": {"electrons_per_atom": 3.1, "centre_eV": -2.92, "lower_mark_eV": -5.8, "upper_mark_eV": -0.5}}, "states_at_the_fermi_level_per_eV_per_atom": 0.36, "mean_states_per_eV_per_atom_in_ranges_from_the_fermi_level": {"−1.5 to 0 eV": 0.29, "−0.3 to 0 eV": 0.35, "0 to 0.3 eV": 0.35, "0 to 1.5 eV": 0.41}, "shares_at_the_fermi_level_percent": {"Sr 4d": 29, "Ga 4p": 14, "Au 5d": 7, "Ga 4s": 2, "the rest": 47}, "states_at_the_fermi_level_per_eV_per_atom_of_its_element": {"Sr 4d": 0.47, "Au 5d": 0.055, "Zn 3d": 0.007, "Ga 4s": 0.079, "Ga 4p": 0.46}}, "ground_state": {"method": "r²SCAN", "program": "our DFT code", "energy_above_hull_meV_per_atom": 112, "magnetic_order": "none"}, "notes_on_the_results": {"notes": ["Within 1.5 eV of the Fermi level the density of states, per eV and atom and averaged over about 0.1 eV, is highest (0.49) at +1.35 eV. Within 1.5 eV of the Fermi level it is lowest (0.21) at −1.10 eV.", "The rest of the states lies in shells that aren't named, such as most elements' outer s, or in no orbital, as between the atoms. At the Fermi level it is so large that the named shells are a poor description. Most metals' empty p shells aren't projected on, so their neighbours' counts and shares take in part of that weight."]}, "run_times": {"this_property": ["Our DFT code, r²SCAN single point with density of states, 2 runs (9 atoms, 7×7×7 k-mesh, 14×14×14 k-mesh for the density of states): 19 to 28 s each on 16 vCPUs.", "Of these, the runs added for the analysis of the shells (methods run: r²SCAN) used 5.1 vCPU-minutes.", "Of these, the runs added for the analysis of the Fermi level (methods run: r²SCAN) used 7.5 vCPU-minutes.", "A calculation may also rest on runs that weren't added for it."]}}